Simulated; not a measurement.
{"property": "capture of carriers at a defect's level", "host": "4H-SiC", "formula": "SiC", "space_group": "P6_3mc", "defect": "C on a site of Si next to Mg on a site of Si", "symbol": "C_Si–Mg_Si", "level": "(-1/-2)", "lies_on": "the quasi-cubic site of Si and the quasi-cubic site of Si", "series": ["Capture at the levels of C_Si–Mg_Si in 4H-SiC", "Capture at the (-1/-2) level of C_Si in 4H-SiC, alone and with a neighbouring defect", "Capture at the (-1/-2) level of Mg_Si in 4H-SiC, alone and with a neighbouring defect"], "method": "Every value is calculated by DFT, and not measured, in our plane-wave PAW DFT code. Each is under its method's name: the screened hybrid HSE06; DD-r²SCAN, which is r²SCAN with a share of 1/ε∞ = 0.151 of unscreened exact exchange; the middle-range hybrid HISS; or plain r²SCAN, whose gap is too narrow. The cell has 160 sites, on r²SCAN's lattice, with a shifted 2×2×2 k-mesh and smooth cutoffs centred on 390 eV (HSE06, DD-r²SCAN, HISS and r²SCAN). Each charge's start came from a search of many sites, shapes and spins in r²SCAN and HSE06, on an earlier build. HSE06 relaxed those starts. To find two states that a downhill path joins, one charge's structure is then given the other charge and relaxed. Each method relaxed both states at those spins, and followed each along the line through the minima, with closed shells kept unpolarised. Lower electronic states were searched for at both minima's structures, and not at the other points. The points take a looser SCF tolerance than the default, which moved a test's energy by under 0.2 meV. Where the carrier leaves its orbital on the defect, the difference of the two curves is extended as a straight line. Levels have Kumagai and Oba's correction (Phys. Rev. B 89, 195205), and count from that method's own band edges. The ions beyond the cell are added, as a second vibration that a point charge displaces, to the relaxation energies, Huang–Rhys factors, light, barriers and cross-sections. Cross-sections follow Alkauskas, Yan and Van de Walle (Phys. Rev. B 90, 075202), on each method's anharmonic curves. All take HSE06's electron–phonon coupling with the bands within 26 meV of the edge, uncorrected for the cell's charge, and a point charge's Sommerfeld factor at HSE06's harmonic mean mass. That analysis is by our own code. There is no spin–orbit coupling, dispersion term, vibrational entropy or narrowing of the gap by vibrations.", "lab_check": {"result": "This kind missed most of the marks that were set before it was compared with measurements. Only its levels passed. The figures are HSE06's, mostly for Si, Ge and GaN, and no gate oxide or silicon nitride was checked.", "levels": "Passed in HSE06 and DD-r²SCAN, and missed in the other two. 55 of 57 were found, and missed by 0.13 eV on average (10% of the gap), and by up to 0.67. DD-r²SCAN's missed by 0.13, HISS's by 0.18 and r²SCAN's by 0.28. Differences within a host missed by 0.14 eV, which is 90% of their mean size, though those over 0.2 eV had the right sign in 93% of pairs. The only three in oxides (Ga₂O₃ and ZnO) were all about 0.4 eV too shallow (34 to 71% of their depth). HSE06's gaps of GaN and AlN are 8% too narrow, and the other hybrids' 5 to 16% too wide. Oxides' gaps may be further off.", "relaxation_energies": "Missed. 20 were too large by 0.17 eV on average (53% of the measured mean), as an offset and not a factor, and the other hybrids' were larger still. In GaN about 0.07 eV of that comes from how the measured ones are defined. Changes within a host were good to 28%, and those over 0.1 eV had the right sign in 96% of pairs. Ten phonon energies were 37% too low, largely as they leave out the ions beyond the cell.", "light": "Missed. All 16 energies were too low, by 0.45 eV on average (17%; DD-r²SCAN's missed by 12% and HISS's by 11%) and by up to 1.3 in ZnO, though changes over 0.2 eV within a host all had the right sign. Ten widths in GaN were within 11% on average, but their order was unreliable.", "cross_sections": "Missed badly. 30 of 44 got a value. The 16 that release under three times their relaxation energy were off by a median factor of 10, and by up to 10⁵. The other 14 were off by a median factor of about 6,000, and by up to 10¹⁰ or more, nearly all too low, as were all 7 at attractive centres.", "barriers": "Missed. The cross-sections' own had a value for only 11, which missed by 0.02 eV on average, or as much as their size. Of the 16 classical barriers on the curves, 8 were under 0.1 eV, and the rest were 0.12 to 2.3 eV. So a high barrier or a small cross-section here doesn't show that the real capture is slow."}, "known_error": "A random sample, of 69 levels of 25 defects, was repeated in HSE06 in a cell about twice as large, at one k-point. In gaps over 2 eV the levels moved by 0.3% of the gap on average, the relaxation energies by 1.5% of their mean and the barriers by 5% of theirs. In narrower gaps those were 1.3%, 7% and 27%, the last mostly in a few cases. Cross-sections typically moved under twofold, but at worst by over 10⁵ (in Ge). By the later, fuller set of those repeats, about one in nine distances between the minima, and one in seven Huang–Rhys factors, moved by 10% or more. Searching 26 crossings in all coordinates changed their barriers by about 20% of their mean, and lowered 5 by over 0.1 eV. In a small cell, VASP's HSE06 repeated 172 sums of the two relaxation energies to 0.3% of their mean in the wider gaps, and to 0.5% in the narrower. In one more it ended in another electronic state, and was 55% higher. A barrier that rests on an extended curve is rough. Searching 61 defects again, with three times the random moves, found a lower state at 7 of their 183 stable charges (4%).", "definitions": "Q is the mass-weighted distance along the straight line from the higher charge's minimum (x = 0) to the lower's (x = 1). A charge's relaxation energy is its energy at the other's structure above its own minimum. Its phonon energy is from the cell's curvature along Q about that minimum, and its Huang–Rhys factor counts the phonons in its relaxation. A barrier on the curves is the least classical energy at which the two states meet, with the carrier at its band's edge. Tunnelling or a crossing off the line can make a real activation energy far lower, and a repulsive centre's field adds to it. Marcus's is (released − λ)²/4λ, for the mean relaxation energy λ, where the two are within twofold. A capture is inverted if it releases more than the final charge's relaxation energy. Light's energies are vertical ones, between the level and that band's edge. They're given where they lie in the gap and both charges keep the carrier on the defect, and don't show that it glows. A width is at half height, for a Gaussian. It takes one vibration along the line for all those in the cell, and so is narrower than they would give wherever soft and stiff ones both take part. A cross-section is for direct capture by many phonons alone, into one final structure, and is the coefficient over √(3kT/m), with the density-of-states mass. It leaves out capture through excited or hydrogen-like states, other vibrations, Auger capture and light, so a real one can be far larger. The carrier is taken to be in its band, though many oxides trap holes by themselves. A host's atom between the sites, with an empty site beside it, has sometimes just swung aside by about 1 Å, with its bonds whole. A small v is a vacancy.", "band_gap_eV": {"HSE06": 3.14, "DD-r²SCAN": 3.5, "HISS": 3.68, "r²SCAN": 2.61}, "level_above_valence_band_eV": {"HSE06": 1.52, "DD-r²SCAN": 1.7, "HISS": 1.86, "r²SCAN": 1.2}, "distance_between_the_minima_u½Å": {"HSE06": 0.78, "DD-r²SCAN": 0.79, "HISS": 0.84, "r²SCAN": 0.72}, "longest_move_of_an_atom_Å": {"HSE06": 0.07, "DD-r²SCAN": 0.08, "HISS": 0.08, "r²SCAN": 0.07}, "part_of_each_relaxation_energy_from_ions_beyond_the_cell_eV": 0.09, "states": [{"charge": -1, "net_spin_μB": 1, "structure_in_HSE06": "One Mg lies on a 4-fold site of Si, with 4 C at 2.06 to 2.26 Å. One C lies on a 4-fold site of Si, with 4 C at 1.57 to 1.67 Å. Those two atoms are 3.14 Å apart.", "relaxation_energy_eV": {"HSE06": 0.4, "DD-r²SCAN": 0.43, "HISS": 0.49, "r²SCAN": 0.33}, "phonon_energy_meV": {"HSE06": 65, "DD-r²SCAN": 67, "HISS": 68, "r²SCAN": 64}, "Huang_Rhys_factor": {"HSE06": 5.5, "DD-r²SCAN": 5.8, "HISS": 6.7, "r²SCAN": 4.5}}, {"charge": -2, "net_spin_μB": 0, "structure_in_HSE06": "One Mg lies on a 4-fold site of Si, with 4 C at 2.09 to 2.13 Å. One C lies on a 4-fold site of Si, with 4 C at 1.59 to 1.69 Å. Those two atoms are 3.08 Å apart.", "relaxation_energy_eV": {"HSE06": 0.45, "DD-r²SCAN": 0.47, "HISS": 0.53, "r²SCAN": 0.4}, "phonon_energy_meV": {"HSE06": 73, "DD-r²SCAN": 74, "HISS": 74, "r²SCAN": 73}, "Huang_Rhys_factor": {"HSE06": 5.7, "DD-r²SCAN": 6.0, "HISS": 6.6, "r²SCAN": 5.0}}], "electron_capture": {"reaction": "C_Si–Mg_Si(-1) + e⁻ → C_Si–Mg_Si(-2)", "centre": "repulsive", "energy_released_eV": {"HSE06": 1.62, "DD-r²SCAN": 1.8, "HISS": 1.82, "r²SCAN": 1.41}, "Marcus's_barrier_eV": {"HSE06": 0.83, "DD-r²SCAN": 1.02, "HISS": 0.85, "r²SCAN": 0.75}, "emitted_light_eV": {"HSE06": 1.17, "DD-r²SCAN": 1.33, "HISS": 1.3, "r²SCAN": 1.01}, "its_width_at_0_K_eV": {"HSE06": 0.45, "DD-r²SCAN": 0.46, "HISS": 0.48, "r²SCAN": 0.43}, "absorbed_light_that_frees_the_carrier_eV": {"HSE06": 2.02, "DD-r²SCAN": 2.23, "HISS": 2.31, "r²SCAN": 1.74}, "doubts_on_the_cross_section": "In HSE06 the capture releases over three times its relaxation energy, where one vibration gives far too little, and other routes usually take over.", "direct_multiphonon_cross_section_at_300_K_cm²": {"HSE06": 6.6e-22, "DD-r²SCAN": 7.8e-23, "HISS": 2.2e-22, "r²SCAN": 3.8e-21}, "its_range_among_the_hybrids_in_decades": 0.9, "in_HSE06": {"coupling_eV_per_u½Å": 0.024, "coupling_taken_at": "C_Si–Mg_Si(-2)", "Sommerfeld_factor_at_300_K": 0.014, "coefficient_at_300_K_cm³_per_s": 1.3e-14, "cross_section_cm²": {"150 K": 1.1e-22, "450 K": 2.9e-21}, "its_activation_energy_near_300_K_eV": 0.08}}, "hole_capture": {"reaction": "C_Si–Mg_Si(-2) + h⁺ → C_Si–Mg_Si(-1)", "centre": "attractive", "energy_released_eV": {"HSE06": 1.52, "DD-r²SCAN": 1.7, "HISS": 1.86, "r²SCAN": 1.2}, "barrier_rests_on_an_extended_curve_in": "HSE06, DD-r²SCAN and HISS", "barrier_on_the_curves_eV": {"r²SCAN": "not found, as the level stops moving"}, "Marcus's_barrier_eV": {"HSE06": 0.7, "DD-r²SCAN": 0.87, "HISS": 0.9, "r²SCAN": 0.47}, "emitted_light_eV": {"HSE06": 1.12, "DD-r²SCAN": 1.27, "HISS": 1.37, "r²SCAN": 0.87}, "its_width_at_0_K_eV": {"HSE06": 0.4, "DD-r²SCAN": 0.41, "HISS": 0.45, "r²SCAN": 0.34}, "absorbed_light_that_frees_the_carrier_eV": {"HSE06": 1.97, "DD-r²SCAN": 2.17, "HISS": 2.38, "r²SCAN": 1.6}, "doubts_on_the_cross_section": "In HSE06 the capture releases over three times its relaxation energy, where one vibration gives far too little, and other routes usually take over. An attractive centre often captures much faster through its hydrogen-like states.", "direct_multiphonon_cross_section_at_300_K_cm²": {"HSE06": 1.3e-17, "DD-r²SCAN": 1.8e-18, "HISS": 6e-19}, "its_range_among_the_hybrids_in_decades": 1.3, "in_HSE06": {"coupling_eV_per_u½Å": 0.078, "coupling_taken_at": "C_Si–Mg_Si(-1)", "Sommerfeld_factor_at_300_K": 27.0, "coefficient_at_300_K_cm³_per_s": 1.2e-10, "cross_section_cm²": {"150 K": 1.8e-17, "450 K": 1.7e-17}, "its_activation_energy_near_300_K_eV": 0.0}}, "agreement_between_methods": {"the_level_lies": {"in the gap's lower half": "HSE06, DD-r²SCAN and r²SCAN", "in the gap's upper half": "HISS"}, "the_lower_barrier_on_the_curves_is": {"the electron's": "HSE06, DD-r²SCAN and HISS"}, "the_electron's_capture_is": {"inverted": "HSE06, DD-r²SCAN, HISS and r²SCAN"}, "the_hole's_capture_is": {"inverted": "HSE06, DD-r²SCAN, HISS and r²SCAN"}, "range_of_λ_among_the_hybrids_as_percent_of_its_mean": 17}, "atoms_in_HSE06": {"orbital_that_takes_the_carrier": "By Löwdin's projections at x = 0.5 and one k-point, which can make like atoms differ, it has 56% on C2 (mostly p), and 4% on the half of the atoms that is furthest from the defect.", "bonds_and_near_distances_that_change_most_Å_from_-1_to_-2": ["C2–Mg1 2.262 → 2.127", "Si2–C2 1.935 → 1.859", "Si1–C2 1.925 → 1.854", "C7–Mg1 2.069 → 2.101", "Si2–C9 1.899 → 1.929", "Si1–C10 1.868 → 1.897"], "columns": "atom | place at x = 0, in Å from the defect's middle | move to x = 1, in Å | moments at x = 0 and 1, in μB | Bader charges likewise", "nearest_atoms": ["C2 | -0.55 -0.81 -0.60 | -0.03 0.07 0.00 | 0.50 0.00 | -1.64 -2.07", "C3 | 0.78 -2.93 -0.54 | 0.01 -0.01 0.01 | 0.06 0.00 | -2.08 -2.12", "C4 | 2.13 -0.55 -0.54 | -0.01 0.00 0.00 | 0.01 0.00 | -2.09 -2.12", "C5 | 0.77 -1.34 1.69 | -0.01 0.00 -0.01 | 0.01 0.00 | -2.10 -2.13", "C6 | 0.92 2.31 -0.68 | 0.00 0.02 0.00 | 0.03 0.00 | -2.88 -2.90", "C7 | -2.49 2.33 -0.68 | 0.01 0.00 0.00 | 0.01 0.00 | -2.89 -2.89", "C8 | -0.78 1.32 2.06 | 0.00 0.02 0.01 | 0.03 0.00 | -2.87 -2.89", "Si2 | -0.72 -0.47 -2.50 | -0.01 -0.02 0.07 | 0.04 0.00 | 2.82 2.83", "C9 | -0.77 1.33 -3.09 | 0.00 -0.01 0.00 | 0.01 0.00 | -2.84 -2.85", "C10 | -2.32 -1.33 1.92 | 0.00 0.00 -0.01 | 0.00 0.00 | -2.87 -2.87"]}, "curves_in_HSE06": {"columns": "x | Q in u½Å | the cell's energy in eV above its own minimum, of C_Si–Mg_Si(-1) | of C_Si–Mg_Si(-2). Brackets mark a point that the curve leaves out, as one charge's electrons are changing their state there or before it, and a dash one that wasn't obtained.", "points": ["-3.06 | -2.38 | 2.577 | 4.851", "-2.20 | -1.71 | 1.384 | 3.212", "-1.41 | -1.10 | 0.589 | 1.928", "-0.67 | -0.52 | 0.136 | 0.971", "0.00 | 0.00 | 0.000 | 0.363", "0.25 | 0.19 | 0.020 | 0.208", "0.50 | 0.39 | 0.078 | 0.094", "0.75 | 0.58 | 0.177 | 0.024", "1.00 | 0.78 | 0.314 | 0.000", "1.61 | 1.25 | (0.738) | 0.148", "2.22 | 1.73 | – | 0.614", "2.81 | 2.19 | – | 1.414", "3.42 | 2.67 | – | 2.616"]}, "host_crystal": {"primitive_cell_Å": ["3.0779 0.0000 0.0000", "-1.5390 2.6655 0.0000", "0.0000 0.0000 10.0772"], "supercell_matrix": [[0, 4, 0], [2, -1, -1], [-5, -2, 0]], "nearest_image_Å": 12.3, "means_over_directions_in_r²SCAN": {"optical_permittivity": 6.64, "static_permittivity": 10.0, "mean_longitudinal_optical_phonon_meV": 121}, "masses_of_one_band_and_valley_in_HSE06": {"electron": {"density_of_states": 0.35, "harmonic_mean": 0.34}, "hole": {"density_of_states": 1.6, "harmonic_mean": 0.68}}}, "notes_on_the_results": {"notes_with_values_in_HSE06_unless_they_name_another_method": ["In r²SCAN the level stops moving along the line before it reaches the valence band. An excited state, which an extended curve may follow, or other motions could still take it there, so this doesn't show that holes are captured slowly."]}, "run_times": ["HSE06 relaxation and search for lower electronic states in our DFT code, 3 runs (160 atoms): 20 to 29 s each on one H100.", "HSE06 in our DFT code: both charges' relaxations, the points of both curves, and the searches for lower electronic states (160 atoms): 165 s on one H100.", "HSE06 relaxation of the perfect supercell, and band edges in the primitive cell, in our DFT code (160 atoms): 12 s on one H200.", "HSE06 electron–phonon couplings with the band edges in our DFT code (160 atoms): 100 s on one H100.", "DD-r²SCAN in our DFT code: both charges' relaxations, the points of both curves, and the searches for lower electronic states (160 atoms): 174 s on one H100.", "DD-r²SCAN relaxation of the perfect supercell, and band edges in the primitive cell, in our DFT code (160 atoms): 15 s on one H100.", "HISS in our DFT code: both charges' relaxations, the points of both curves, and the searches for lower electronic states (160 atoms): 249 s on one H100.", "HISS relaxation of the perfect supercell, and band edges in the primitive cell, in our DFT code (160 atoms): 33 s on one H200.", "r²SCAN in our DFT code: both charges' relaxations, the points of both curves, and the searches for lower electronic states (160 atoms): 843 s on 32 vCPUs (AMD EPYC 9755).", "r²SCAN relaxation of the perfect supercell, and band edges in the primitive cell, in our DFT code (160 atoms): 17 s on 32 vCPUs (AMD EPYC)."]}